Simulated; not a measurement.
{"formula": "ZnF2", "space_group": "P4_2/mnm", "property": "the bulk modulus, at the volume where the RPA's energy is least", "method": {"name": "the RPA on the bulk modulus, starting from the crystal as relaxed in r²SCAN", "program": "VASP 6.6.1; our DFT code", "by_quantity": ["bulk modulus: RPA"], "in_general": "Exact exchange plus correlation in the random-phase approximation (RPA), on r²SCAN's orbitals, at five volumes, without vibrations. The ground state's own method gives the curve's shape. Against measurements listed by Goldzak et al. (2022) and Levämäki et al. (2014), it missed on average by 2% for seven simple insulators, 4% for ten nonmagnetic transition metals and 7% for five soft metals. r²SCAN missed by 3, 8 and 6%. VASP gives the exchange and correlation energies, or our DFT code for a soft metal, and in a check the other repeats them. Our own scripts choose the cells, combine and extrapolate the runs, and fit the curve.", "caveats": ["The error is judged from the energies' scatter and their changes with the settings, and from the error of the volume, on which a modulus depends steeply. It leaves out the RPA's own error."]}, "notes": ["VASP calculated the energy by the RPA, with exact exchange, on r²SCAN's orbitals, at 9.44, 10.43, 11.53, 12.74 and 14.08 Å³ per atom. The cell's shape changes as it does under a slight pressure in r²SCAN. At each volume, r²SCAN relaxed the atoms.", "The error is judged from the energies' scatter and their changes with the settings, and from the error of the volume, on which a modulus depends steeply. It leaves out the RPA's own error. The calculations went as far as 63 k-points."], "values": {"bulk_modulus_by_the_RPA_in_GPa": 111}, "structure": {"cell": {"a": 4.704, "c": 3.126}, "sites": [["Zn", "2a", 0, 0, 0], ["F", "4f", 0.3032, 0.3032, 0]], "relaxed_in": "r²SCAN", "starting_structure": "a measured one from the Crystallography Open Database"}, "notes_on_the_results": {"notes": ["Bulk modulus by the RPA: 111 ± 11 GPa, at zero pressure and without vibrations. That is at 11.62 Å³ per atom, where its energy is least.", "From the same cells r²SCAN gives 115 GPa, at its own 11.53 Å³ per atom. The two methods' own moduli differ by no more than the error, so this doesn't settle which is the larger.", "At those volumes the RPA's energy lies 217, 60, 0, 32 and 114 meV per atom above the lowest of them, and r²SCAN's figures are 202, 46, 0, 37 and 124.", "r²SCAN's curve is scaled and tilted to fit the RPA's energies, which scatter about it by 4.3 meV per atom. The symmetry is kept, so nothing here tests whether the crystal is stable."], "on_the_method": {"uncertainty_of_the_calculation": {"bulk modulus": "10 GPa"}}}, "run_times": {"this_calculation": ["Our DFT code, r²SCAN relaxation in a fixed cell, 7 runs (6 atoms, 512 k-points): from 7 s (1 step) to 31 s (3 steps) on 4 vCPUs (Intel Xeon), summing to 1.9 min."]}}